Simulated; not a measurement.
{"formula": "Mn2Br3Cl", "space_group": "C2/m", "property": "refractive index and optical absorption", "method": {"name": "r²SCAN+U+rVV10 by independent particles, moved to HSE06's gap, without excitons, local fields, phonons or spin–orbit coupling", "program": "dft", "known_error": "We have no test on magnets, and in our tests on 54 other crystals with direct gaps over 1.2 eV, it missed the refractive index measured below the gap by 3% on average."}, "notes": ["In a magnet one shift for all transitions is crude, and those within an ion's own shell, which colour many such crystals, are missing. Local fields would lower the index and the absorption most for light polarised perpendicular to its layers. In our tests on four layered semiconductors, that index less the one within the layers was 0.2 to 0.6 too high, so a large birefringence may be half the real one, and a small one many times too small or of the wrong sign.", "The onsets share the error of HSE06's gap. We have no test on such salts of divalent manganese, and in our tests on ten ionic halides without moments, to which it gave 4 to 6 eV, HSE06 was 1.1 to 2.6 eV narrower than the measured band gap.", "The remaining notes are on the crystal's structure and ground state.", "In our tests on five chlorides and bromides, the gap in r²SCAN with a U was up to 1.5 eV too narrow.", "r²SCAN+U+rVV10 can choose the wrong magnetic order, or give one to a crystal that really has none."], "structure": {"cell": {"a": 16.499, "b": 3.823, "c": 13.212, "beta": 131.25}, "sites": [["Mn", "4i", 0.2505, 0, 0.3742], ["Mn", "4i", 0.2483, 0, 0.8723], ["Br", "4i", 0.1271, 0, 0.9386], ["Br", "4i", 0.1263, 0, 0.4422], ["Br", "4i", 0.3737, 0, 0.8101], ["Cl", "4i", 0.3587, 0, 0.2979]], "relaxed_in": "r²SCAN+U+rVV10 (U = 1.7 eV on Mn)", "starting_structure": "a calculated one from the Alexandria database"}, "values": {"refractive_index_at_long_wavelengths": 1.91, "electronic_permittivity": 3.67, "refractive_index_at_589_nm": 1.96, "refractive_index_at_589_nm_by_polarisation": {"perpendicular to the bc plane": 1.92, "along c": 1.97, "along b": 1.97}, "birefringence_at_long_wavelengths": 0.044, "birefringence_at_589_nm": 0.049, "abbe_number": 32, "onset_of_direct_absorption_at_1_per_μm_eV": 4.99, "onset_above_band_gap_eV": 0.87, "onset_of_direct_absorption_at_10_per_μm_eV": 5.6, "direct_absorption_at_589_nm_per_μm": 0, "efficiency_of_an_ideal_solar_cell_0.5_μm_thick_by_direct_absorption_percent": 0.0}, "ground_state": {"method": "r²SCAN+U+rVV10", "program": "dft", "energy_above_hull_meV_per_atom": 4, "magnetic_order": "antiferromagnetic"}, "notes_on_the_results": {"notes": ["Every transition is moved up by 0.62 eV, which makes the least direct gap 4.13 eV, as in HSE06. That is also its band gap.", "The transition across r²SCAN+U+rVV10's least direct gap is forbidden or nearly so: its Kane energy 2|p|²/m is under 0.01 eV. The first transition at that point whose mean Kane energy is 1 eV or more lies 1.46 eV higher.", "Direct absorption that is under 1 per μm, but can still matter in a thick piece, begins at the least direct gap of 4.13 eV.", "Some polarisation reaches 1 per μm at 4.87 eV, and at 5.21 eV all of them do, a spread of 0.33 eV. The first polarisation lies perpendicular to the bc plane and the last at 9° from c, 84° apart.", "Up to 11 eV, the mean ε₂, smoothed by 0.1 eV, has peaks of 6.4 at 7.8 eV and 5.2 at 9.7 eV."]}, "run_times": {"this_property": ["HSE06 single point with band energies (24 atoms, 15 k-points, bands at 9 k-points, spin-polarised): 54 s on 16 vCPUs (AMD EPYC).", "r²SCAN+U+rVV10 single point with independent-particle optics (24 atoms, 60 k-points, 30-point k-mesh for the optics, 269 bands, k·p interpolation between the k-points, spin-polarised): 65 s on 16 vCPUs (AMD EPYC).", "r²SCAN+U+rVV10 single point with independent-particle optics (24 atoms, 60 k-points, 1 k-point for the optics, 96 empty bands, spin-polarised): 42 s on 16 vCPUs (AMD EPYC).", "Together these used 43 vCPU-minutes."]}}